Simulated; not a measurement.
{"formula": "Nb6SbTe", "space_group": "Pm-3", "property": "surface energy and work function", "of": {"face": "(1 0 0)", "termination": "half a plane of Nb2Te, with Nb at 1.32 Å beneath it as cut"}, "method": {"name": "r²SCAN on a slab", "program": "dft", "known_error": "In our r²SCAN tests, work functions were 0.2 eV too low on average and up to 0.7 (37 faces of 16 crystals), and five elements' mean surface energies within 21% of measurement; compounds' are untested."}, "notes": ["The surface stress is rough: in our test on one face of a metal, it went from 0.8 to 1.9 N/m with the mesh and the thickness.", "The cut leaves half of one plane on each side, and a face that ends in a whole plane can have very different values.", "The cut breaks 32.4 Nb–Nb (2.64 to 3.23 Å), 21.6 Nb–Te (2.95 Å) and 7.2 Nb–Sb (2.95 Å) bonds per nm², for the two new faces together.", "The slab is bare and stoichiometric. A learned potential (PET-OMat) chose its cut and starting positions, from which r²SCAN relaxed it. A reconstruction may have been missed, and no other thickness was tried.", "The values leave out spin–orbit coupling."], "values": {"surface_energy_J_per_m2": 2.02, "work_function_eV": 3.77, "tensile_surface_stress_averaged_over_directions_N_per_m": 1.2, "outer_atoms_move_out_from_slab_middle_A": {"Nb": -0.29, "Te": 0.0}}, "structure": {"cell": {"a": 5.272}, "sites": [["Nb", "6f", 0.2501, 0, 0.5], ["Sb", "1a", 0, 0, 0], ["Te", "1b", 0.5, 0.5, 0.5]], "relaxed_in": "r²SCAN", "starting_structure": "a guess, made by putting other elements into another crystal's structure, and relaxing or resizing it with learned potentials", "slab": {"atoms": 48, "thickness_A": 15.8, "surface_cell": {"a": 5.27, "b": 10.54, "gamma": 90.0}}}, "ground_state": {"method": "r²SCAN", "program": "dft", "energy_above_hull_meV_per_atom": 1, "magnetic_order": "none"}, "notes_on_the_results": {"notes": ["Another cut of this face gives 2.09 J/m², as the mean of its two sides.", "Another cut of this face gives 2.08 J/m², as the mean of its two sides."]}, "run_times": {"this_property": ["The learned potential PET-OMat, first guess at the structure, which DFT may not use (8 atoms): 13 s on 4 vCPUs (AMD EPYC).", "The learned potential PET-OMat, screening and relaxations of candidate slabs, 3 runs (at most 112 atoms): from 53 s (1 face) to 2.4 min (9 faces) on 16 vCPUs (AMD EPYC), summing to 4.7 min.", "r²SCAN relaxation in a fixed cell, 8 runs (cell with vacuum): from 19 s (32 atoms, 25 k-points, 6 steps) to 3.4 min (48 atoms, 28 k-points, 7 steps) on 16 vCPUs, summing to 10 min.", "r²SCAN single point, 13 runs: from 25 s (16 atoms, 792 k-points) to 3.8 min (64 atoms, 40 k-points, cell with vacuum) on 16 vCPUs, summing to 18 min.", "r²SCAN single point, 3 runs (8 atoms): from 60 s (1,573 k-points) to 3.0 min (1,408 k-points) on 4 vCPUs (Intel Xeon), summing to 5.8 min.", "Together these used 9.2 vCPU-hours.", "These runs were for 8 cuts of its faces together."]}}